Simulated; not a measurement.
{"formula": "Cu2ZnGeS4", "space_group": "I-4", "property": "effective masses", "method": {"name": "r²SCAN without spin–orbit coupling or phonons, as the bare bands' conductivity masses, averaged over each edge's carriers at 300 K", "program": "The DFT code and BoltzTraP2 26.3.1"}, "notes": ["A carrier's mass is the harmonic mean over directions.", "The distance to the next band is the least at one k-point, among the states within 0.1 eV of the edge.", "The remaining notes are on the crystal's structure and ground state.", "r²SCAN puts Cu's and Ag's filled d levels too high, so such a compound's gap is typically 0.6 to 1.1 eV too narrow, and can close."], "caution": "Some of these results are doubtful; see the notes after them.", "values": {"electron_mass_mₑ": 0.22, "electron_masses_by_direction_mₑ": {"in the ab plane": 0.22, "along c": 0.21}, "electron_density_of_states_mass_mₑ": 0.2, "effective_density_of_conduction_states_at_300_K_per_cm3": 2.3e+18, "conduction_bottom_at": "Γ", "distance_to_the_next_conduction_band_eV": 1.12, "hole_mass_mₑ": 0.93, "hole_masses_by_direction_mₑ": {"in the ab plane": 1.0, "along c": 0.8}, "hole_density_of_states_mass_mₑ": 1.2, "effective_density_of_valence_states_at_300_K_per_cm3": 3.1e+19, "valence_top_at": "Γ", "distance_to_the_next_valence_band_eV": 0.03}, "structure": {"cell": {"a": 5.307, "c": 10.524}, "sites": [["Cu", "2a", 0, 0, 0], ["Cu", "2c", 0, 0.5, 0.25], ["Zn", "2b", 0, 0, 0.5], ["Ge", "2d", 0, 0.5, 0.75], ["S", "8g", 0.2423, 0.2501, 0.8729]], "relaxed_in": "r²SCAN", "starting_structure": "a calculated one from the Materials Cloud three-dimensional crystals database, as copied in the data set Massive Atomic Diversity"}, "ground_state": {"method": "r²SCAN", "program": "dft", "energy_above_hull_meV_per_atom": 0, "magnetic_order": "none"}, "notes_on_the_results": {"notes": ["The gap of these bands, 1.02 eV, is well under HSE06's with spin–orbit coupling, 1.90, so a light band's mass is probably too light."], "on_the_method": {"known_error": "These bands' gap is far from HSE06's, which our tests don't cover, and a light band's mass can then be off by a factor of two or more."}}, "run_times": {"this_property": ["r²SCAN single point with band energies, 2 runs (8 atoms, 75 k-points): 9 s (bands at 111 k-points) and 13 s (bands at 67 k-points) on 4 vCPUs (AMD EPYC).", "r²SCAN single point with band energies, 4 runs (8 atoms, 75 k-points): from 12 s (bands at 278 k-points) to 16 s (bands at 320 k-points) on 16 vCPUs, summing to 53 s.", "BoltzTraP2, band interpolation and Boltzmann transport (8 atoms, 4 bands, 684 irreducible k-points): 32 s on 4 vCPUs (Intel Xeon).", "Together these used 18 vCPU-minutes."]}}